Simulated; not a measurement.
{"step": "Si3H8* + Cl* → SiH3SiH2SiH2* + HCl*", "face": "ZrSi₂(021)", "about": "Part of a network of reactions for the thermal atomic layer deposition of ZrSi2 on itself. The slab was cut from the crystal at rev-vdW-DF2's lattice (a = 3.698, b = 14.789, c = 3.674 Å), and is 8.9 Å thick, with its lowest 56% of atoms held and Si outermost. In rev-vdW-DF2 it had the lowest surface energy, by only 2.8%, of 36 endings of 9 low-index faces that aren't polar, each in its smallest cell, at chemical potentials midway between those of the film's equilibria with its two neighbouring solids. In rev-vdW-DF2's tests of this slab with Cl, CO and an adatom, a finer k-mesh than the energies' moved an energy of adsorption by up to 0.02 eV (1.3%), a wider cell (where the site was the same) by 0.03 eV (2.3%), and more held layers by 0.10 eV (7.1%), where the percentages are of those energies' mean size. By rev-vdW-DF2's static energies this ending would take up more Si even at the film's Si-poor limit, so a lone fragment here binds to a face that would probably be partly covered.", "method": "Plane-wave PAW DFT in our DFT code. rev-vdW-DF2 made the structures and vibrations, from starts that learned potentials proposed, and r²SCAN+rVV10, optB88-vdW and RPBE are single points on those structures. optB88-vdW is close kin to rev-vdW-DF2, so their agreement shows little, and RPBE has no dispersion, so it binds large fragments too weakly. A star marks what is adsorbed. Each fragment is alone in its cell on a clean face, where a film that grows is crowded and rough. Energies are electronic, with no zero-point energy unless they say so. The slab is Zr18Si36, with its lowest 30 atoms held, in a cell of 0.92 nm² by 27.5 Å, with a dipole correction. Its k-mesh is 2×2 shifted for structures and 3×3 for energies, which are extrapolated from a Gaussian smearing of 0.2 eV. Each energy had a search for lower electronic states. rev-vdW-DF2's also tested for a magnet, and the other methods have spin only where it found one. Wavenumbers are with the slab held still, so by the reduced mass the stretch of a bond to one of its atoms is too low, by up to about half where that atom is much the lighter. Reactants and products are each at their lowest found, and apart, from runs that aren't among those timed here. For a metal complex that any cycle doses, a whole silane, H2, O2, O3 and N2O, that is only among the forms in which it lands from the gas. Atoms count as bonded within 1.22 times the sum of their covalent radii plus 0.1 Å, and hollows of different stacking aren't told apart.", "search": "The learned potential PET-MAD began 54 scans and 120 guesses with the bonds half made, and refined the lowest, which it also tried at 72 other places. Another learned potential climbed from 32 copies of the lowest tops. DFT tried 3 of the lowest paths, and a lower one may exist. Moves between sites and conformers are taken to be faster than the step. One calculator jumped between all these structures, which is the likely cause of any warning on its trajectory's energy. This is a second and harder search, whose top is given in place of the first one's.", "known_errors": ["Against 15 barriers of small molecules on Ru, Rh, Ir and NiAl, derived from measurements (three are those of functionals that match molecular beams, one of them RPBE), the mean absolute error was 0.41 eV (46% of the mean size) in rev-vdW-DF2, 0.50 (55%) in r²SCAN+rVV10, 0.35 (39%) in optB88-vdW and 0.16 (18%) in RPBE. On average rev-vdW-DF2 put the 7 from the gas 0.56 eV (77%) too low, the 5 splittings on the surface 0.29 eV (31%) too low and the 3 recombinations 0.28 eV (22%) too high. In rev-vdW-DF2, 29 differences between them of over 0.2 eV (0.87 on average) were 58% off, and 86% had the right sign. So rev-vdW-DF2 missed our pass mark (0.2 eV and 25%, with differences under 50% off and 85% right in sign). RPBE met it. Trends between faces are barely tested. No measured case had a halogen, a precursor or a large ligand, or was on Mo or a silicide.", "A random 162 steps were searched again on PET-MAD alone, about three times as hard and from another seed. In rev-vdW-DF2 its top was over 0.1 eV lower (about 14% of a typical barrier) in 24, and that much higher in 11. Only 10 of the lower ones were converged saddles that lead to the products, and those were at most 0.5 eV lower.", "As a test of the program alone, VASP made r²SCAN+rVV10 single points on the same structures for 1099 steps of smaller fragments without spin. Its barriers differed from our DFT code's by a mean 0.004 eV (0.6% of their mean size), and by at most 0.03."], "outcome": "The top is a saddle that was converged on DFT's forces, with a negative curvature along its mode. DFT relaxations from its two sides gave the structures before and after it. Those could stop at 0.05 eV/Å, so either may be a shelf and no true minimum.", "top_above_the_reactants_eV": {"rev-vdW-DF2": 1.64, "r²SCAN+rVV10": 1.79, "optB88-vdW": 1.74, "RPBE": 1.69, "range": "0.15 eV, 9% of their mean size (0.15 eV without RPBE)"}, "reaction_energy_eV": {"rev-vdW-DF2": 0.58, "r²SCAN+rVV10": 0.58, "optB88-vdW": 0.65, "RPBE": 0.51, "range": "0.14 eV, 24% of their mean size (0.07 eV without RPBE)", "signs": "agree"}, "rates": {"about": "By transition-state theory, at kT/h over the highest in free energy of the top and the two sides, with no tunnelling, diffusion or count of equivalent paths. Where two fragments meet, a constant is per site, and is to be multiplied by both coverages. The adsorbate's atoms vibrate harmonically on a rigid slab, with imaginary modes and those under 50 cm⁻¹ raised to that, which understates the entropy of what is loosely bound.", "°C": [200, 300, 400], "forward": {"rev-vdW-DF2_zero_point_change_to_the_top_eV": -0.14, "rev-vdW-DF2_prefactor_over_the_top_at_300_°C_per_s": "3.7e+12", "log10_rate_constant_per_s": {"rev-vdW-DF2": [-3.5, -0.6, 1.4], "r²SCAN+rVV10": [-5.0, -1.9, 0.3], "optB88-vdW": [-4.5, -1.4, 0.7], "RPBE": [-4.0, -1.1, 1.0], "range": [1.5, 1.3, 1.1], "range_without_RPBE": [1.5, 1.3, 1.1]}}, "backward": {"rev-vdW-DF2_zero_point_change_to_the_top_eV": -0.13, "rev-vdW-DF2_prefactor_over_the_top_at_300_°C_per_s": "2.6e+12", "log10_rate_constant_per_s": {"rev-vdW-DF2": [2.5, 4.3, 5.5], "r²SCAN+rVV10": [0.9, 2.9, 4.4], "optB88-vdW": [2.2, 4.1, 5.3], "RPBE": [1.3, 3.2, 4.6], "range": [1.6, 1.4, 1.1], "range_without_RPBE": [1.6, 1.4, 1.1]}}}, "in_rev-vdW-DF2": {"apart": {"Si3H8*": "Si to 1 Zr (×2); H to 1 Zr (×2)", "Cl*": "Cl to 1 Si and 1 Zr", "HCl*": "Cl to 1 Zr", "SiH3SiH2SiH2*": "Si to 1 Si and 1 Zr; H to 1 Zr (×2); Si to 1 Zr"}, "along_the_path": {"before": {"eV_against_the_top_on_the_structures_mesh": -1.38, "parting_Si1–H3_Å": 1.49, "forming_H3–Cl12_Å": 4.96, "bonded": "H to 1 Zr (×2); Cl to 1 Si and 1 Zr"}, "top": {"eV_against_the_top_on_the_structures_mesh": 0.0, "parting_Si1–H3_Å": 1.95, "forming_H3–Cl12_Å": 1.53, "bonded": "Si to 1 Si and 1 Zr; H to 1 Zr (×2); Cl to 1 Zr"}, "after": {"eV_against_the_top_on_the_structures_mesh": -0.14, "parting_Si1–H3_Å": 2.9, "forming_H3–Cl12_Å": 1.32, "bonded": "Si to 1 Si and 1 Zr; H to 1 Zr (×2); Cl to 1 Zr"}}, "at_the_top": {"bonds_to_the_slab_Å": {"Si1–Si(s)": [2.44], "Si1–Zr(s)": [3.02], "H4–Zr(s)": [2.06], "H9–Zr(s)": [2.24], "Cl12–Zr(s)": [2.68]}, "own_bonds_Å": {"Si1–H2": 1.51, "Si1–H4": 1.6, "Si1–Si5": 2.39, "Si5–H6": 1.51, "Si5–H7": 1.49, "Si5–Si8": 2.36, "Si8–H9": 1.52, "Si8–H10": 1.49, "Si8–H11": 1.5, "H3–Cl12": 1.53}, "bader_charge_e": -0.53, "bader_charges_e": {"Si1": 1.11, "Si5": 1.33, "Si8": 1.84, "Cl12": -0.46}, "work_function_eV": {"clean": 4.95, "with_it": 4.57}, "d_band_centre_of_the_bonded_atoms_when_clean_eV": 1.3, "largest_move_of_a_slab_atom_Å": 0.19, "wavenumbers_cm-1": "667i 52 74 81 97 118 124 154 170 198 208 281 337 355 428 453 455 487 588 612 632 649 719 788 812 820 877 889 1108 1533 2004 2060 2081 2120 2144 2165", "structure_Å": "Si1 0.00 0.00 1.70; H2 -1.23 -0.31 2.52; H3 1.55 -1.16 1.94; H4 -0.71 1.10 0.78; Si5 1.33 1.50 3.00; H6 0.79 1.41 4.40; H7 2.77 1.10 3.07; Si8 1.19 3.79 2.45; H9 1.56 4.09 1.00; H10 -0.17 4.36 2.67; H11 2.20 4.58 3.22; Cl12 2.96 -1.68 1.62; Zr(s) -0.28 0.76 -1.21; Si(s) 0.08 -1.80 0.05; Zr(s) 1.77 3.81 -1.21; Zr(s) 2.67 -1.25 -1.01"}}, "notes": ["Si3H8* is taken as it lands from the gas, with no full bond from its Si to the slab. A form with one may be much lower, and may be the one in which it lands on another face."], "doubts": ["Some of these results are doubtful; see the notes after them."], "notes_on_the_results": {"doubts": ["Si3H8* has a pose 0.45 eV lower in rev-vdW-DF2 that counts as broken, though its Si–Si distance is only 3.06 Å, so its energy depends on where a bond is taken to end."]}, "run_times": ["a search for a fragment's poses with the learned potential PET-MAD (65 atoms): 2,868 s on 16 vCPUs (AMD EPYC 9755).", "a search for a step's saddles with the learned potential PET-MAD (66 atoms): 4,066 s on 16 vCPUs (AMD EPYC 9755).", "rev-vdW-DF2 search for a saddle and its ends in our DFT code, with the learned potential PET-MAD choosing the steps, 2 runs (66 atoms): 618 to 4,016 s each on 16 vCPUs (AMD EPYC 9755).", "rev-vdW-DF2 relaxation of a slab in our DFT code (54 atoms): 18 s on 16 vCPUs (AMD EPYC).", "rev-vdW-DF2 single point on a slab in our DFT code, with a search for lower electronic states, 3 runs (54 to 66 atoms): 10 to 330 s each on 16 vCPUs (AMD EPYC, Intel Xeon, Intel Xeon 6975P-C).", "r²SCAN+rVV10 single point on a slab in our DFT code, with a search for lower electronic states, 2 runs (54 to 66 atoms): 117 to 227 s each on 16 vCPUs (Intel Xeon, Intel Xeon 6975P-C).", "optB88-vdW single point on a slab in our DFT code, with a search for lower electronic states, 2 runs (54 to 66 atoms): 37 to 75 s each on 16 vCPUs (Intel Xeon, Intel Xeon 6975P-C).", "RPBE single point on a slab in our DFT code, with a search for lower electronic states, 2 runs (54 to 66 atoms): 30 to 42 s each on 16 vCPUs (Intel Xeon, Intel Xeon 6975P-C).", "searches for saddles and their ends with a learned potential, and not DFT (66 atoms): 36 s on one shared H100.", "rev-vdW-DF2 force constants of an adsorbate by finite differences in our DFT code, 2 runs (66 atoms): 328 to 370 s each on 16 vCPUs (Intel Xeon 6975P-C)."]}